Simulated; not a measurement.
{"formula": "CuMgO2", "space_group": "Cmme", "property": "refractive index and optical absorption", "method": {"name": "r²SCAN by independent particles, moved to HSE06's gap, without excitons, local fields, phonons or spin–orbit coupling", "program": "dft", "known_error": "We have no test on magnets, and in our tests on 54 other crystals with direct gaps over 1.2 eV, it missed the refractive index measured below the gap by 3% on average."}, "notes": ["The onsets share the error of HSE06's gap. In our tests on nine magnetic oxides of copper, HSE06's gap was always wider than the measured one, by 1.4 eV on average.", "The remaining notes are on the crystal's structure and ground state.", "r²SCAN can choose the wrong magnetic order, or give one to a crystal that really has none."], "caution": "Some of these results are doubtful; see the notes after them.", "values": {"refractive_index_at_long_wavelengths": 2.47, "electronic_permittivity": 6.12, "refractive_index_at_589_nm": 2.71, "refractive_index_at_589_nm_by_polarisation": {"along a": 2.61, "along b": 3.03, "along c": 2.47}, "birefringence_at_long_wavelengths": 0.434, "birefringence_at_589_nm": 0.563, "abbe_number": 7.3, "onset_of_direct_absorption_at_1_per_μm_eV": 3.27, "onset_above_band_gap_eV": 0.24, "onset_of_direct_absorption_at_10_per_μm_eV": 3.47, "direct_absorption_at_589_nm_per_μm": 0, "efficiency_of_an_ideal_solar_cell_0.5_μm_thick_by_direct_absorption_percent": 2.4}, "structure": {"cell": {"a": 6.069, "b": 8.147, "c": 3.05}, "sites": [["Cu", "4e", 0.25, 0.25, 0], ["Mg", "4d", 0, 0, 0.5], ["O", "4a", 0.25, 0, 0], ["O", "4g", 0, 0.25, 0.4015]], "relaxed_in": "r²SCAN", "starting_structure": "a calculated one from the Materials Project"}, "ground_state": {"method": "r²SCAN", "program": "dft", "energy_above_hull_meV_per_atom": 38, "magnetic_order": "antiferromagnetic"}, "notes_on_the_results": {"notes": ["Every transition is moved up by 2.42 eV, which makes the least direct gap 3.07 eV, as in HSE06. The band gap in HSE06 is 3.03 eV, and without phonons nothing is absorbed between the two.", "The transition across r²SCAN's least direct gap is forbidden or nearly so: its Kane energy 2|p|²/m is under 0.01 eV. The first transition at that point whose mean Kane energy is 1 eV or more lies 0.69 eV higher.", "Some polarisation reaches 1 per μm at 3.22 eV, and at 3.39 eV all of them do, a spread of 0.17 eV. By axis, it is first reached at 3.34 eV along a, 3.22 eV along b and 3.39 eV along c.", "Up to 10 eV, the mean ε₂, smoothed, has peaks of 32 at 3.9 eV, 0.73 at 6.5 eV and 2.4 at 8.9 eV.", "Sunlight (AM1.5G) offers 1.7 mA/cm² above the band gap of 3.03 eV, of which a film 500 nm thick on a mirror, with no reflection at its front, absorbs 1.0. With only the radiative loss of a perfect absorber with that gap, a film's efficiency would be 2.4%. That is as uncertain as the absorption near the edge.", "The shift exceeds the gap that it corrects, so the strength of the absorption near the edge is uncertain. Where that absorption is strong, the index is uncertain too, even at long wavelengths. In a magnet one shift for all transitions is crude, and those within an ion's own shell, which colour many such crystals, are missing.", "The remaining notes are on the crystal's structure and ground state.", "Learned potentials relaxed some other structures of this formula and put them higher, and DFT didn't calculate them, so one may still be lower.", "Without a U, the gap in r²SCAN of a compound with moments on an open d shell can be several times too narrow."]}, "run_times": {"this_property": ["HSE06 single point with band energies (16 atoms, 48 k-points, bands at 2 k-points, spin-polarised): 2.1 min on 16 vCPUs (Intel Xeon).", "r²SCAN single point with independent-particle optics, 2 runs (16 atoms, 270 k-points, spin-polarised): 17 s (1 k-point for the optics, 20 empty bands) and 7.6 min (39 empty bands) on 16 vCPUs (AMD EPYC).", "Together these used 2.7 vCPU-hours."]}}